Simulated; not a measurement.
{"material": "amorphous SiO₂/largely crystalline HfO₂ with an oxide layer of 50% Nb and 50% Sn", "family": "dipole layers between amorphous silica and largely crystalline hafnia", "design": {"dopant": "Sn", "codopant": "Nb", "share": 50}, "added_cations_1e14_per_cm2": {"Nb": 3.63, "Sn": 3.63}, "method": "Learned potentials made this structure. NEP89 quenched the two films, and PET-MAD relaxed them, and then, with every mass set to 25 u, melted the middle of the stack at 5000 K, held it at 3200 K for 4.5 ps, cooled it to 1400 K in 9 ps and then to 100 K, and relaxed it. r²SCAN at 500 eV (PAW, Γ point, dipole correction) then relaxed it for up to 12 steps, towards 0.12 eV/Å. Atoms tagged 0 stayed where the potentials put them, and those tagged 2 moved as one body. The undoped stacks' and crystalline oxides' values were calculated beforehand in the DFT code, with the same PAW files. A threshold shift is the vacuum step of a blank, which is the same stack with a layer of HfO₂, less this stack's.", "check_against_measurements": "This method missed its check: for six elements, differences between mean shifts were 0.32 V off, where 0.25 was allowed and predicting no change gives 0.44. That supports a large change's direction, and not its size. The other quantities are unchecked. No measured shift was compared for Nb. No measured shift was compared for Sn.", "limits": "There is no silicon channel, gate metal or fixed charge, and the layer was put at the interface by hand. The potentials have no explicit long-range electrostatics. PET-MAD's energies favour large dipoles more than r²SCAN's do, so it probably exaggerates differences between layers. The slab's free faces can set its gap. The melt's height is fixed by an assumed volume for each oxide, which the added thickness mostly repeats.", "note": "This is one small glass. Its step scatters from glass to glass by 0.6 to 1.2 V, depending on the layer, so only the mean of many is a prediction. A state's shares are as the DFT code divides it among the atoms, and another division would give other shares.", "zero_of_the_shifts": "The blank only adds HfO₂ to HfO₂, which should shift nothing, yet its vacuum step lies 0.26 ± 0.05 V from that of the stack with no layer, for an unknown cause. So the zero of these shifts is unsure by about that much, and those from the blank were mostly more negative than the measured ones. This layer's mean shift is negative from the blank and positive from the stack with no layer, so the calculation doesn't show which way it moves a threshold.", "threshold_shift_of_all_cells_V": {"mean": -0.095, "standard_error": 0.073, "cells": 119, "mean_from_the_stack_with_no_layer": 0.182}, "r2SCAN": {"vacuum_step_hafnia_less_silica_eV": -0.405, "slab_gap_eV": 2.455, "highest_filled_state_shares": {"Si": 0.0, "O": 0.96, "Hf": 0.04, "Sn": 0.0, "Nb": 0.0}, "lowest_empty_state_shares": {"Si": 0.01, "O": 0.49, "Hf": 0.01, "Sn": 0.27, "Nb": 0.22}, "threshold_shift_V": -1.069, "largest_force_left_eV_per_angstrom": 0.07, "dopants": {"Nb": {"effective_coordination_number": 4.38, "oxygen_bond_angstrom": 1.893, "share_of_its_oxygens_on_Si": 0.22, "share_of_its_oxygens_on_Hf": 0.44}, "Sn": {"effective_coordination_number": 5.0, "oxygen_bond_angstrom": 2.032, "share_of_its_oxygens_on_Si": 0.11, "share_of_its_oxygens_on_Hf": 0.61}}, "Si_O_Si_bridges": 45, "oxygens_on_one_Si": 6, "O_O_bonds": 0}, "structure_from_the_learned_potentials": {"cell_angstrom": [10.5, 10.5, 29.0], "elements": "Si Si O O O O O Si O O Si O O O Si O O O Si O O Si Si O O O O Si O O O O Si O Si O Si O Si O O O O O Si O Si Si Si O O Si Si O O O O O O Si O O O O O Si O Si Si O Si O O O O Hf O Hf Hf Hf O O O O O O Hf Hf Hf O O O Hf Hf Hf O O O O O Hf O O O O Hf Hf O O Hf O Hf O O O Hf Hf O O O Hf Hf O O Hf O Hf Hf O Hf O Hf O O O O O O O O O O O O O O O O O O O O O O Sn O O Sn O O O O O Nb Sn Nb O Nb Nb Sn", "tags": "00011101010000001100100100011011000111101101111110000000010110110001011022212212211211211212211211212222111122221212121212111122212211111111222211111111111111111111111111", "positions_angstrom": [[7.484, 8.54, 6.085], [7.099, 0.85, 6.073], [1.597, 6.34, 5.742], [4.969, 0.208, 11.741], [3.981, 4.767, 12.715], [6.684, 8.912, 12.209], [4.735, 9.194, 8.751], [0.874, 9.765, 12.907], [6.748, 2.186, 5.207], [7.837, 0.605, 11.59], [2.865, 2.581, 6.21], [6.34, 3.605, 7.318], [8.898, 7.745, 6.132], [1.711, 3.65, 5.773], [1.023, 4.974, 6.384], [5.766, 0.5, 6.973], [5.096, 2.496, 9.531], [5.869, 6.312, 12.752], [5.43, 6.338, 5.848], [4.28, 2.982, 5.57], [7.832, 2.902, 9.528], [6.027, 9.98, 8.224], [9.657, 0.68, 7.904], [9.77, 2.164, 11.094], [5.428, 6.012, 7.464], [2.886, 7.628, 7.699], [1.308, 4.886, 7.986], [2.968, 3.636, 12.088], [1.181, 6.438, 10.358], [9.919, 5.189, 6.192], [6.57, 10.435, 9.668], [8.335, 4.911, 13.308], [6.574, 5.019, 8.1], [10.076, 2.051, 8.698], [5.82, 3.424, 5.777], [2.325, 0.016, 12.599], [6.477, 10.249, 11.3], [3.46, 6.991, 11.508], [2.013, 7.623, 11.115], [6.456, 7.503, 5.419], [3.011, 1.119, 10.199], [9.928, 4.597, 9.717], [7.07, 8.876, 7.633], [1.242, 8.203, 12.424], [4.224, 6.409, 12.782], [6.262, 4.859, 9.669], [6.378, 3.281, 10.091], [3.464, 0.798, 11.758], [9.313, 0.571, 10.9], [3.097, 2.569, 7.809], [2.08, 8.963, 5.613], [1.762, 10.338, 6.444], [2.645, 7.499, 6.095], [8.332, 1.097, 7.093], [2.472, 10.2, 7.887], [7.482, 9.965, 5.273], [10.321, 6.966, 8.143], [2.406, 8.768, 10.042], [4.007, 6.961, 5.405], [0.462, 5.739, 9.098], [0.196, 10.033, 14.355], [2.395, 1.121, 5.689], [9.36, 10.4, 9.349], [3.64, 2.238, 12.499], [0.201, 0.15, 6.773], [9.241, 6.435, 7.022], [7.943, 5.784, 7.713], [9.446, 3.046, 9.769], [3.154, 8.936, 8.621], [10.321, 10.196, 11.76], [3.46, 2.48, 9.409], [5.884, 4.93, 5.121], [5.79, 4.061, 21.863], [5.792, 7.562, 21.856], [8.317, 0.568, 22.057], [0.366, 7.558, 19.742], [8.314, 7.566, 22.054], [4.533, 0.562, 23.44], [5.597, 0.542, 19.737], [9.783, 4.064, 23.452], [3.063, 7.559, 22.047], [0.235, 5.177, 15.209], [1.91, 7.576, 18.479], [0.542, 0.575, 21.859], [1.7, 5.731, 20.198], [4.423, 5.842, 19.826], [4.534, 4.06, 23.446], [8.369, 2.309, 18.478], [3.038, 9.369, 18.424], [5.823, 2.314, 23.82], [9.786, 0.789, 17.775], [0.539, 4.062, 21.869], [9.783, 7.565, 23.441], [8.303, 9.114, 18.418], [0.461, 3.959, 19.763], [3.384, 2.308, 23.875], [1.748, 9.431, 20.156], [9.781, 9.386, 19.746], [0.575, 9.316, 23.803], [4.467, 4.288, 17.823], [1.951, 9.312, 22.336], [0.541, 7.561, 21.858], [3.067, 0.565, 22.05], [3.384, 9.31, 23.861], [7.067, 0.474, 18.313], [0.55, 0.652, 19.641], [5.542, 4.058, 19.771], [6.956, 5.739, 20.186], [8.633, 5.82, 23.874], [9.786, 0.566, 23.444], [5.794, 0.572, 21.861], [1.947, 2.312, 22.349], [2.871, 6.196, 16.461], [5.822, 9.313, 23.808], [4.438, 9.348, 19.948], [7.199, 5.814, 22.345], [3.39, 2.314, 17.709], [8.314, 4.065, 22.066], [7.848, 1.987, 16.458], [3.384, 5.815, 23.872], [5.61, 7.594, 19.709], [7.202, 9.316, 22.344], [1.656, 2.305, 20.302], [9.703, 2.178, 19.968], [6.278, 0.607, 16.388], [6.946, 2.328, 20.165], [4.532, 7.559, 23.435], [1.947, 5.809, 22.348], [8.636, 9.315, 23.872], [8.36, 5.773, 18.582], [0.573, 5.817, 23.82], [7.199, 2.316, 22.351], [4.47, 7.778, 17.947], [2.403, 2.941, 15.856], [6.973, 9.287, 20.174], [2.904, 9.032, 16.331], [7.069, 7.481, 18.324], [5.142, 2.354, 16.438], [7.507, 0.438, 14.499], [9.734, 5.802, 20.04], [8.635, 2.314, 23.879], [5.823, 5.813, 23.812], [0.575, 2.312, 23.822], [3.063, 4.061, 22.063], [5.618, 9.177, 15.458], [1.98, 3.923, 18.326], [8.57, 7.682, 14.23], [3.804, 7.225, 14.076], [4.585, 0.331, 17.8], [2.882, 3.674, 10.434], [7.903, 5.277, 16.429], [6.92, 4.016, 18.242], [9.544, 7.418, 18.1], [9.505, 4.017, 18.251], [8.954, 5.944, 14.939], [1.588, 3.768, 12.941], [6.162, 3.76, 14.566], [9.345, 0.595, 15.647], [5.427, 5.919, 15.982], [2.079, 0.745, 18.196], [4.439, 2.313, 19.533], [10.276, 2.266, 14.926], [8.205, 9.565, 16.431], [1.064, 3.527, 14.792], [7.134, 9.009, 14.163], [5.988, 4.297, 16.472], [6.399, 3.236, 11.705], [3.971, 7.609, 15.982], [6.567, 4.563, 13.012], [2.906, 5.748, 18.445]]}, "structure_after_r2SCAN": {"cell_angstrom": [10.5, 10.5, 29.0], "elements": "Si Si O O O O O Si O O Si O O O Si O O O Si O O Si Si O O O O Si O O O O Si O Si O Si O Si O O O O O Si O Si Si Si O O Si Si O O O O O O Si O O O O O Si O Si Si O Si O O O O Hf O Hf Hf Hf O O O O O O Hf Hf Hf O O O Hf Hf Hf O O O O O Hf O O O O Hf Hf O O Hf O Hf O O O Hf Hf O O O Hf Hf O O Hf O Hf Hf O Hf O Hf O O O O O O O O O O O O O O O O O O O O O O Sn O O Sn O O O O O Nb Sn Nb O Nb Nb Sn", "tags": "00011101010000001100100100011011000111101101111110000000010110110001011022212212211211211212211211212222111122221212121212111122212211111111222211111111111111111111111111", "positions_angstrom": [[7.484, 8.54, 6.085], [7.099, 0.85, 6.073], [1.597, 6.34, 5.742], [5.125, 0.107, 11.728], [4.174, 4.679, 12.598], [6.862, 8.781, 12.06], [4.735, 9.194, 8.751], [1.074, 9.665, 12.814], [6.748, 2.186, 5.207], [7.982, 0.504, 11.547], [2.865, 2.581, 6.21], [6.34, 3.605, 7.318], [8.898, 7.745, 6.132], [1.711, 3.65, 5.773], [1.023, 4.974, 6.384], [5.766, 0.5, 6.973], [5.172, 2.39, 9.41], [6.114, 6.16, 12.435], [5.43, 6.338, 5.848], [4.28, 2.982, 5.57], [7.889, 2.886, 9.447], [6.027, 9.98, 8.224], [9.657, 0.68, 7.904], [9.824, 2.145, 11.086], [5.428, 6.012, 7.464], [2.886, 7.628, 7.699], [1.308, 4.886, 7.986], [3.146, 3.561, 12.01], [1.234, 6.39, 10.33], [9.919, 5.189, 6.192], [6.637, 10.439, 9.629], [8.616, 4.754, 13.068], [6.574, 5.019, 8.1], [10.076, 2.051, 8.698], [5.82, 3.424, 5.777], [2.522, -0.092, 12.553], [6.622, 10.165, 11.248], [3.602, 6.851, 11.308], [2.141, 7.523, 11.06], [6.456, 7.503, 5.419], [3.136, 1.036, 10.167], [9.938, 4.595, 9.727], [7.07, 8.876, 7.633], [1.409, 8.095, 12.386], [4.48, 6.298, 12.532], [6.264, 4.788, 9.658], [6.423, 3.188, 9.997], [3.632, 0.716, 11.715], [9.452, 0.528, 10.876], [3.097, 2.569, 7.809], [2.08, 8.963, 5.613], [1.762, 10.338, 6.444], [2.645, 7.499, 6.095], [8.332, 1.097, 7.093], [2.472, 10.2, 7.887], [7.482, 9.965, 5.273], [10.321, 6.966, 8.143], [2.442, 8.737, 10.042], [4.007, 6.961, 5.405], [0.462, 5.731, 9.094], [0.426, 9.902, 14.266], [2.395, 1.121, 5.689], [9.447, 10.359, 9.325], [3.802, 2.159, 12.433], [0.201, 0.15, 6.773], [9.241, 6.435, 7.022], [7.943, 5.784, 7.713], [9.477, 3.038, 9.777], [3.154, 8.936, 8.621], [10.526, 10.177, 11.689], [3.538, 2.405, 9.367], [5.884, 4.93, 5.121], [6.165, 3.838, 21.553], [6.167, 7.338, 21.546], [8.693, 0.344, 21.747], [0.718, 7.346, 19.44], [8.69, 7.343, 21.744], [4.909, 0.338, 23.13], [5.938, 0.332, 19.455], [10.158, 3.84, 23.142], [3.439, 7.335, 21.737], [0.551, 5.08, 15.077], [2.272, 7.36, 18.192], [0.918, 0.351, 21.549], [2.065, 5.507, 19.884], [4.78, 5.651, 19.512], [4.91, 3.836, 23.136], [8.694, 2.107, 18.226], [3.381, 9.164, 18.146], [6.198, 2.09, 23.51], [10.08, 0.57, 17.506], [0.914, 3.838, 21.559], [10.159, 7.341, 23.131], [8.657, 8.911, 18.125], [0.809, 3.742, 19.465], [3.759, 2.084, 23.565], [2.101, 9.216, 19.851], [10.136, 9.171, 19.452], [0.95, 9.093, 23.493], [4.792, 4.1, 17.536], [2.327, 9.089, 22.026], [0.916, 7.337, 21.548], [3.443, 0.341, 21.74], [3.76, 9.086, 23.551], [7.386, 0.262, 18.021], [0.892, 0.435, 19.353], [5.889, 3.862, 19.488], [7.318, 5.52, 19.88], [9.009, 5.596, 23.564], [10.162, 0.342, 23.134], [6.169, 0.348, 21.551], [2.323, 2.088, 22.039], [3.224, 5.994, 16.168], [6.198, 9.089, 23.498], [4.794, 9.138, 19.671], [7.575, 5.591, 22.035], [3.698, 2.099, 17.447], [8.69, 3.841, 21.756], [8.146, 1.812, 16.205], [3.76, 5.591, 23.562], [5.973, 7.394, 19.408], [7.577, 9.093, 22.034], [2.027, 2.086, 19.977], [10.054, 1.967, 19.69], [6.548, 0.435, 16.128], [7.298, 2.114, 19.866], [4.907, 7.336, 23.125], [2.322, 5.585, 22.038], [9.011, 9.092, 23.562], [8.715, 5.569, 18.288], [0.949, 5.593, 23.51], [7.574, 2.092, 22.041], [4.835, 7.606, 17.65], [2.714, 2.713, 15.598], [7.341, 9.073, 19.862], [3.192, 8.846, 16.064], [7.425, 7.273, 18.019], [5.44, 2.167, 16.178], [7.768, 0.275, 14.261], [10.097, 5.591, 19.733], [9.011, 2.091, 23.569], [6.198, 5.59, 23.502], [0.95, 2.088, 23.513], [3.439, 3.837, 21.753], [5.916, 8.983, 15.246], [2.309, 3.717, 18.014], [8.877, 7.492, 13.897], [4.142, 7.174, 13.806], [4.901, 0.127, 17.524], [3.015, 3.611, 10.37], [8.231, 5.09, 16.146], [7.253, 3.812, 17.952], [9.899, 7.215, 17.798], [9.843, 3.796, 17.966], [9.286, 5.791, 14.678], [1.75, 3.704, 12.812], [6.442, 3.562, 14.32], [9.6, 0.459, 15.426], [5.77, 5.742, 15.673], [2.397, 0.522, 17.895], [4.801, 2.114, 19.235], [10.518, 2.153, 14.712], [8.516, 9.345, 16.125], [1.329, 3.392, 14.662], [7.455, 8.83, 13.988], [6.295, 4.121, 16.206], [6.495, 3.053, 11.596], [4.297, 7.457, 15.718], [6.83, 4.432, 12.806], [3.25, 5.537, 18.139]]}, "run_times": ["melt and quench of 2 cells with the learned potential PET-MAD, 64 runs (170 atoms): 2,131 to 8,545 s each on 4 vCPUs (AMD EPYC, Intel Xeon).", "r²SCAN relaxation, 128 runs (170 atoms): 104 to 881 s each on 16 vCPUs (AMD EPYC, Intel Xeon).", "HSE06 single point, 3 runs (170 atoms): 659 to 1,040 s each on 16 vCPUs (AMD EPYC, Intel Xeon)."]}